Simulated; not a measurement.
{"formula": "K3CeSm3S8", "space_group": "R-3m", "property": "band gap", "method": {"name": "HSE06, without phonons or spin–orbit coupling", "program": "our DFT code", "known_error": "In our three tests on gaps that end in an empty f level, HSE06 without spin–orbit coupling lay 0 to 1.1 eV above the measured optical gap."}, "notes": ["Real 4f levels can lie within the gap, and absorb light below it.", "Coordinates of k are in the reciprocal axes of the conventional cell.", "The remaining notes are on the crystal's structure and ground state.", "Sm is calculated as trivalent, with its 4f electrons held in the core, so their moment and levels are left out. Its PAW file is pslibrary's, regenerated with an added f projector that was set by agreement with VASP.", "r²SCAN leaves the 4f electron of trivalent Ce at the Fermi level, which can make an insulator a metal. A partly filled 4f shell has several states in r²SCAN, and a calculation can end in one that is up to 0.1 eV per atom above the lowest. Sm's empty 4f level may really lie below the conduction band, and narrow the gap."], "caution": "The crystal's structure or ground state is in some doubt; see the notes after the results.", "values": {"band_gap_eV": 2.57, "gap_type": "indirect", "valence_top_at": "Γ", "conduction_bottom_at": "zone-boundary point k = (0, 0, 1.5)", "least_direct_gap_eV": 2.64, "least_direct_gap_at": "zone-boundary point k = (0, 0, 1.5)"}, "structure": {"cell": {"a": 8.183, "c": 22.013}, "sites": [["K", "9d", 0.5, 0, 0.5], ["Ce", "3a", 0, 0, 0], ["Sm", "9e", 0.5, 0, 0], ["S", "6c", 0, 0, 0.2643], ["S", "18h", 0.1628, 0.8372, 0.067]], "relaxed_in": "r²SCAN+rVV10", "starting_structure": "a calculated one from the Alexandria database"}, "ground_state": {"method": "r²SCAN+rVV10", "program": "our DFT code", "energy_above_hull_meV_per_atom": 34, "band_gap_eV": 1.49, "magnetic_order_without_the_4f_moments_of_Sm": "none"}, "notes_on_the_results": {"notes": ["The remaining notes are on the crystal's structure and ground state.", "Its Ce comes out tetravalent, with no moment, which is doubtful in a compound without N, O, F or Cl: in our tests Ce was trivalent in all 30 such compounds that had a gap and a measured structure, though most of their formulas ask for that. So the real crystal, if it exists, may have moments on Ce, and then a narrower gap or none, whatever the method's usual error."]}, "run_times": {"this_property": ["Our DFT code, HSE06 single point with band energies (15 atoms, 50 k-points, bands at 3 k-points): 1.7 min on 16 vCPUs (AMD EPYC)."]}}